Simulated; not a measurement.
{"material": "amorphous SiO₂/largely crystalline HfO₂ with an oxide layer of 50% Nd and 50% Sc, at 3.6×10¹⁴ cations/cm²", "family": "thinner and thicker dipole layers between amorphous silica and largely crystalline hafnia", "design": {"dopant": "Sc", "codopant": "Nd", "share": 50, "cations": 4}, "added_cations_1e14_per_cm2": {"Nd": 1.81, "Sc": 1.81}, "method": "Learned potentials made this structure. NEP89 quenched the two films, and PET-MAD relaxed them, and then, with every mass set to 25 u, melted the middle of the stack at 5000 K, held it at 3200 K for 4.5 ps, cooled it to 1400 K in 9 ps and then to 100 K, and relaxed it. r²SCAN in our DFT code at 500 eV (PAW, Γ point, dipole correction) then relaxed it for up to 12 steps, towards 0.12 eV/Å. Atoms tagged 0 stayed where the potentials put them, and those tagged 2 moved as one body. The undoped stacks' and crystalline oxides' values were calculated beforehand in our DFT code, with the same PAW files. A threshold shift is the vacuum step of a blank, which is the same stack with a layer of HfO₂, less this stack's. The learned potential is poor for open 4f shells, so it melted La in place of Nd, and only the DFT relaxation tells the two apart. There Nd is trivalent, with its 4f electrons held in the core, so their levels are left out of the gap. The blank's layer has as many cations as this one. What HSE06 adds to the blank is taken from a blank with eight. No cell was tested for whether bonds still join the silica to the hafnia.", "check_against_measurements": "At this dose the method failed its check. With La, Al and Y, mean shifts from the blank were 0.165 V off, where predicting no shift gives 0.166, though the three came out in the measured order. From the stack with no layer, which wasn't the check's zero, they were 0.05 V off. The measured values were interpolated or scaled from other doses, and the other elements and quantities are unchecked at this one. No measured shift was compared for Nd. Measured with Sc alone, in other stacks: −0.05 V for a whole film of its oxide, with fixed charge taken out (Adachi et al., ECS Transactions 11(4), 157, 2007).", "limits": "There is no silicon channel, gate metal or fixed charge, and the layer was put at the interface by hand. The potentials have no explicit long-range electrostatics. PET-MAD's energies favour large dipoles more than r²SCAN's do, so it probably exaggerates differences between layers. The slab's free faces can set its gap. The melt's height is fixed by an assumed volume for each oxide, which the added thickness mostly repeats.", "note": "This is one small glass. Its step scatters from glass to glass by 0.6 to 1.2 V, depending on the layer, so only the mean of many is a prediction. A state's shares are as our DFT code divides it among the atoms, and another division would give other shares.", "caution": "Some of these results are doubtful; see the notes after them.", "zero_of_the_shifts": "The blank only adds HfO₂ to HfO₂, which should shift nothing, yet its vacuum step lies 0.21 ± 0.05 V from that of the stack with no layer, for an unknown cause. So the zero of these shifts is unsure by about that much, and those from the blank were mostly more negative than the measured ones.", "threshold_shift_of_all_cells_V": {"mean": -0.239, "standard_error": 0.07, "cells": 127, "mean_from_the_stack_with_no_layer": -0.028}, "r2SCAN": {"vacuum_step_hafnia_less_silica_eV": -2.003, "slab_gap_eV": 4.059, "highest_filled_state_shares": {"O": 0.95, "Si": 0.03, "Hf": 0.01, "Nd": 0.0, "Sc": 0.01}, "lowest_empty_state_shares": {"O": 0.39, "Si": 0.0, "Hf": 0.58, "Nd": 0.0, "Sc": 0.03}, "threshold_shift_V": 0.343, "largest_force_left_eV_per_angstrom": 0.107, "dopants": {"Nd": {"effective_coordination_number": 5.03, "oxygen_bond_angstrom": 2.423, "share_of_its_oxygens_on_Si": 0.5, "share_of_its_oxygens_on_Hf": 0.67}, "Sc": {"effective_coordination_number": 4.51, "oxygen_bond_angstrom": 2.032, "share_of_its_oxygens_on_Si": 0.22, "share_of_its_oxygens_on_Hf": 0.78}}, "Si_O_Si_bridges": 40, "oxygens_on_one_Si": 16, "O_O_bonds": 0}, "structure_from_the_learned_potentials": {"cell_angstrom": [10.5, 10.5, 28.0], "elements": "O Si O O O O Si O O O Si O O O Si O O Si O Si O Si O O O Si O Si Si O Si Si O O O O Si O O O O O Si O O O O O Si Si Si Si O O O O O O O O Si O O Si Si Si O O Si O Si O O Hf O Hf Hf Hf Hf O Hf O Hf Hf O O Hf O Hf O Hf O Hf O O Hf O O O Hf O Hf O O O O O O O O O O Hf O O O O O O O O O O O Hf Hf Hf O Hf O O Hf O O O O Hf O Hf O Hf O O O Nd Sc O Nd O O O O Sc O", "tags": "0101000010011010010001010111010000100011110111101101010110111110100100111122112212211212121122221111122122211221212221111222122111121211122221211111111111", "positions_angstrom": [[2.121, 7.28, 5.284], [6.631, 8.678, 9.943], [10.264, 1.556, 8.02], [8.778, 0.772, 10.805], [2.691, 8.242, 7.774], [8.355, 8.876, 6.839], [4.831, 10.38, 6.168], [0.05, 10.174, 6.059], [4.33, 9.704, 19.152], [6.27, 8.581, 8.407], [0.687, 0.964, 6.796], [1.831, 1.34, 12.351], [1.079, 2.664, 10.176], [10.127, 7.461, 5.656], [1.295, 8.465, 11.159], [0.096, 8.623, 8.071], [5.405, 4.219, 6.434], [6.14, 5.742, 10.04], [1.073, 3.748, 7.624], [0.381, 2.865, 8.779], [3.674, 9.359, 5.59], [8.738, 4.232, 10.364], [3.021, 3.514, 5.761], [9.049, 9.299, 12.572], [0.8, 4.905, 5.301], [8.743, 8.48, 15.916], [5.996, 9.158, 13.065], [5.732, 10.443, 12.109], [0.868, 6.426, 5.868], [9.743, 4.544, 11.588], [1.425, 3.586, 6.049], [3.498, 0.993, 8.391], [4.831, 1.484, 5.694], [4.603, 10.494, 7.761], [5.899, 9.957, 10.575], [6.742, 6.724, 6.677], [9.913, 8.779, 6.609], [4.023, 2.496, 7.993], [3.247, 0.866, 9.965], [9.748, 1.628, 16.004], [8.226, 8.772, 10.161], [7.903, 4.905, 14.772], [6.857, 8.356, 6.921], [5.588, 4.961, 11.323], [0.685, 7.823, 12.528], [9.508, 3.758, 9.053], [6.101, 7.296, 10.633], [1.055, 6.288, 7.487], [10.278, 8.758, 13.528], [4.568, 6.686, 15.066], [1.317, 7.613, 8.377], [9.198, 9.745, 11.009], [0.813, 2.128, 5.646], [2.607, 9.338, 11.473], [2.126, 0.716, 7.538], [2.234, 4.381, 12.211], [9.405, 7.808, 14.594], [6.137, 9.443, 5.925], [7.662, 3.098, 10.889], [1.498, 7.377, 9.971], [2.881, 0.457, 11.509], [9.371, 4.2, 16.753], [0.589, 3.155, 14.273], [5.452, 5.758, 7.048], [8.056, 1.832, 11.8], [3.242, 7.932, 6.256], [4.287, 6.706, 6.441], [4.279, 0.581, 12.335], [4.372, 2.923, 6.45], [5.309, 5.519, 8.654], [4.548, 5.927, 17.876], [7.748, 5.484, 9.964], [3.865, 8.126, 15.066], [5.478, 9.309, 15.014], [2.564, 3.345, 20.694], [4.314, 4.759, 21.18], [5.949, 8.387, 18.66], [9.898, 3.275, 18.478], [4.314, 10.006, 21.194], [6.068, 5.871, 20.9], [9.759, 8.517, 18.617], [9.563, 3.342, 20.698], [0.814, 4.757, 21.18], [2.662, 3.136, 18.547], [8.508, 7.3, 17.034], [2.564, 0.619, 20.898], [9.156, 3.172, 14.806], [4.313, 8.633, 22.665], [0.772, 3.175, 12.141], [7.81, 3.384, 22.653], [5.421, 2.55, 15.542], [4.098, 5.735, 16.315], [9.565, 2.091, 22.282], [2.563, 8.593, 20.71], [4.31, 3.387, 22.651], [0.815, 10.005, 21.194], [3.921, 7.292, 18.474], [7.553, 9.522, 15.516], [9.59, 9.561, 16.842], [2.349, 8.662, 18.532], [7.913, 4.504, 18.905], [7.816, 4.757, 21.184], [0.813, 6.191, 22.711], [9.105, 2.289, 12.935], [4.314, 0.948, 22.71], [6.061, 3.347, 20.696], [6.061, 8.594, 20.71], [8.364, 1.862, 18.459], [5.492, 9.327, 17.047], [0.814, 0.947, 22.712], [0.817, 3.386, 22.651], [0.574, 9.868, 14.313], [2.564, 7.338, 22.289], [6.762, 1.134, 12.455], [7.819, 6.191, 22.714], [9.564, 0.614, 20.902], [6.066, 0.62, 20.9], [6.181, 1.328, 17.373], [0.711, 9.802, 19.138], [4.927, 3.293, 13.888], [4.604, 6.014, 13.611], [9.565, 5.869, 20.896], [9.562, 8.591, 20.709], [4.314, 6.192, 22.709], [7.681, 5.317, 16.883], [7.812, 10.005, 21.196], [6.064, 2.095, 22.281], [0.837, 7.44, 18.158], [4.286, 0.554, 17.547], [0.943, 4.453, 19.097], [6.172, 3.953, 16.918], [2.565, 2.096, 22.28], [4.195, 1.925, 19.05], [2.563, 5.871, 20.895], [4.159, 4.691, 18.843], [7.747, 9.335, 18.94], [8.127, 0.77, 16.754], [7.814, 0.946, 22.715], [9.566, 7.337, 22.289], [0.814, 8.632, 22.665], [6.066, 7.34, 22.291], [2.574, 10.05, 17.113], [7.809, 8.631, 22.667], [6.128, 6.428, 17.973], [1.479, 1.144, 15.385], [6.462, 2.863, 18.687], [7.407, 2.023, 15.263], [6.995, 6.281, 13.133], [6.19, 7.091, 15.203], [4.68, 0.602, 15.305], [0.229, 9.555, 10.592], [1.027, 2.163, 17.963], [4.093, 4.393, 12.538], [3.512, 2.449, 16.677]]}, "structure_after_r2SCAN": {"cell_angstrom": [10.5, 10.5, 28.0], "elements": "O Si O O O O Si O O O Si O O O Si O O Si O Si O Si O O O Si O Si Si O Si Si O O O O Si O O O O O Si O O O O O Si Si Si Si O O O O O O O O Si O O Si Si Si O O Si O Si O O Hf O Hf Hf Hf Hf O Hf O Hf Hf O O Hf O Hf O Hf O Hf O O Hf O O O Hf O Hf O O O O O O O O O O Hf O O O O O O O O O O O Hf Hf Hf O Hf O O Hf O O O O Hf O Hf O Hf O O O Nd Sc O Nd O O O O Sc O", "tags": "0101000010011010010001010111010000100011110111101101010110111110100100111122112212211212121122221111122122211221212221111222122111121211122221211111111111", "positions_angstrom": [[2.121, 7.28, 5.284], [6.66, 8.654, 9.936], [10.264, 1.556, 8.02], [8.761, 0.765, 10.725], [2.691, 8.242, 7.774], [8.355, 8.876, 6.839], [4.831, 10.38, 6.168], [0.05, 10.174, 6.059], [4.282, 9.62, 19.118], [6.27, 8.581, 8.407], [0.687, 0.964, 6.796], [1.869, 1.344, 12.326], [1.084, 2.675, 10.175], [10.127, 7.461, 5.656], [1.299, 8.474, 11.147], [0.096, 8.623, 8.071], [5.405, 4.219, 6.434], [6.152, 5.726, 10.03], [1.073, 3.748, 7.624], [0.381, 2.865, 8.779], [3.674, 9.359, 5.59], [8.729, 4.204, 10.355], [3.021, 3.514, 5.761], [9.088, 9.39, 12.564], [0.8, 4.905, 5.301], [8.7, 8.457, 15.878], [6.016, 9.075, 13.056], [5.755, 10.377, 12.108], [0.868, 6.426, 5.868], [9.734, 4.498, 11.58], [1.425, 3.586, 6.049], [3.498, 0.993, 8.391], [4.831, 1.484, 5.694], [4.603, 10.494, 7.761], [5.921, 9.921, 10.572], [6.742, 6.724, 6.677], [9.913, 8.779, 6.609], [4.023, 2.496, 7.993], [3.279, 0.878, 9.972], [9.666, 1.59, 15.982], [8.254, 8.73, 10.173], [7.847, 4.878, 14.698], [6.857, 8.356, 6.921], [5.607, 4.959, 11.33], [0.685, 7.859, 12.525], [9.497, 3.739, 9.042], [6.131, 7.273, 10.636], [1.055, 6.288, 7.487], [10.289, 8.804, 13.526], [4.516, 6.598, 15.047], [1.317, 7.613, 8.377], [9.216, 9.754, 10.98], [0.813, 2.128, 5.646], [2.626, 9.324, 11.451], [2.126, 0.716, 7.538], [2.203, 4.385, 12.244], [9.395, 7.834, 14.557], [6.137, 9.443, 5.925], [7.639, 3.076, 10.87], [1.49, 7.37, 9.972], [2.911, 0.438, 11.506], [9.288, 4.163, 16.7], [0.55, 3.098, 14.282], [5.452, 5.758, 7.048], [8.046, 1.793, 11.754], [3.242, 7.932, 6.256], [4.287, 6.706, 6.441], [4.303, 0.507, 12.348], [4.372, 2.923, 6.45], [5.309, 5.519, 8.654], [4.503, 5.846, 17.846], [7.75, 5.458, 9.934], [3.811, 8.035, 15.021], [5.407, 9.236, 14.992], [2.507, 3.243, 20.666], [4.257, 4.657, 21.152], [5.891, 8.313, 18.626], [9.813, 3.234, 18.424], [4.257, 9.904, 21.165], [6.011, 5.769, 20.871], [9.705, 8.455, 18.581], [9.506, 3.239, 20.67], [0.757, 4.655, 21.152], [2.598, 3.065, 18.506], [8.455, 7.257, 16.974], [2.506, 0.517, 20.869], [9.107, 3.124, 14.758], [4.256, 8.53, 22.637], [0.774, 3.14, 12.142], [7.753, 3.282, 22.624], [5.354, 2.491, 15.496], [4.039, 5.648, 16.291], [9.508, 1.988, 22.254], [2.506, 8.491, 20.682], [4.253, 3.285, 22.622], [0.758, 9.903, 21.165], [3.858, 7.207, 18.436], [7.488, 9.474, 15.483], [9.518, 9.533, 16.832], [2.293, 8.587, 18.496], [7.865, 4.436, 18.872], [7.759, 4.655, 21.155], [0.756, 6.089, 22.682], [9.093, 2.239, 12.894], [4.257, 0.846, 22.682], [6.004, 3.245, 20.668], [6.004, 8.492, 20.682], [8.301, 1.817, 18.412], [5.448, 9.256, 17.014], [0.758, 0.845, 22.684], [0.76, 3.284, 22.622], [0.588, 9.881, 14.345], [2.507, 7.236, 22.261], [6.78, 1.074, 12.441], [7.762, 6.089, 22.685], [9.507, 0.512, 20.874], [6.009, 0.517, 20.871], [6.112, 1.292, 17.353], [0.657, 9.725, 19.109], [4.827, 3.196, 13.838], [4.584, 5.917, 13.596], [9.508, 5.767, 20.867], [9.505, 8.488, 20.68], [4.257, 6.09, 22.681], [7.61, 5.286, 16.766], [7.756, 9.902, 21.167], [6.007, 1.993, 22.252], [0.777, 7.383, 18.11], [4.228, 0.486, 17.518], [0.879, 4.366, 19.07], [6.117, 3.908, 16.863], [2.508, 1.994, 22.251], [4.076, 1.825, 19.031], [2.506, 5.769, 20.866], [4.124, 4.604, 18.813], [7.686, 9.266, 18.932], [8.044, 0.73, 16.706], [7.757, 0.844, 22.687], [9.508, 7.235, 22.261], [0.757, 8.53, 22.637], [6.009, 7.238, 22.263], [2.518, 9.988, 17.092], [7.752, 8.529, 22.638], [6.076, 6.354, 17.946], [1.383, 1.152, 15.49], [6.425, 2.837, 18.639], [7.337, 1.993, 15.223], [6.864, 6.288, 13.089], [6.132, 7.011, 15.209], [4.65, 0.536, 15.283], [0.248, 9.572, 10.57], [0.955, 2.119, 17.871], [4.068, 4.318, 12.474], [3.437, 2.372, 16.638]]}, "notes_on_the_results": {"known_limit": "Where our DFT code holds a lanthanide's 4f shell in the core, it uses pslibrary's PAW files with an added f projector. That projector was set by agreement with VASP, so a repeat in VASP isn't wholly independent. "}, "run_times": ["melt and quench of 2 cells with the learned potential PET-MAD, 64 runs (154 atoms): 2,997 to 4,966 s each on 4 vCPUs (AMD EPYC, Intel Xeon).", "r²SCAN relaxation in our DFT code, 128 runs (154 atoms): 98 to 805 s each on 16 vCPUs (AMD EPYC, Intel Xeon).", "HSE06 single point in our DFT code, 4 runs (154 atoms): 372 to 585 s each on 16 vCPUs (AMD EPYC)."]}